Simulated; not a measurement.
{"formula": "La3S4", "space_group": "I-43d", "property": "the elastic constants, and the bulk, shear and Young's moduli", "method": {"name": "small strains, starting from the crystal as relaxed in BLYP", "program": "our DFT code", "run_in": "BLYP", "as_run": ["Our DFT code strained the relaxed crystal, in BLYP."], "in_general": "The cell is strained slightly along each independent direction, its atoms are relaxed, and the elastic constants are read from the stresses, in the ground state's own method and magnetic order. The moduli are Hill's means for a dense polycrystal at 0 K. They say how a perfect crystal gives at first, and nothing of when it yields or breaks. Our DFT code, VASP or ABINIT gives the forces and stresses, and our own scripts fit the constants to them. Outside our DFT code they also relax the atoms, and they correct VASP's stress for its cutoff."}, "notes": ["Our DFT code strained the relaxed crystal, in BLYP."], "caution": "Some of these results are doubtful; see the notes after them.", "structure": {"cell": {"a": 8.939}, "sites": [["La", "12a", 0.375, 0, 0.25], ["S", "16c", 0.0721, 0.0721, 0.0721]], "relaxed_in": "BLYP", "starting_structure": "a measured one from the Crystallography Open Database"}, "values": {"bulk_modulus_in_GPa": null, "shear_modulus_in_GPa": null, "Young's_modulus_in_GPa": null}, "notes_on_the_results": {"notes": ["Stiffness: no reliable result. A strain moves atoms by up to 0.15 Å, and the stresses aren't linear in the strain, so they give no reliable elastic constants. With strains of half the size, the fit has a strain that costs next to nothing, or lowers the energy. An equal strain along every axis, which keeps the symmetry, gives a bulk modulus of 61.8 GPa, and the fitted constants give 59.5 for that strain.", "A linear fit to the stresses all the same gives, in GPa, C₁₁ = 65.4, C₁₂ = 56.5, C₄₄ = 14.5 (atoms relaxed under strains of about 2%). Hill's mean of those gives a bulk modulus of 59.5 GPa and a shear modulus of 9.0 GPa. These numbers may be far off, and don't count as results."]}, "run_times": {"this_calculation": ["Our DFT code, BLYP relaxation in a fixed cell for the elastic constants, 7 runs (14 atoms, 9×9×9 k-mesh): from 5 s (1 step) to 4.1 min (10 steps) on 16 vCPUs, summing to 11 min.", "Our DFT code, BLYP single point for the elastic constants (14 atoms, 9×9×9 k-mesh): 17 s on 4 vCPUs (AMD EPYC).", "Together these used 2.9 vCPU-hours."]}}